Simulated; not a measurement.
{"formula": "TiCoSb", "space_group": "F-43m", "property": "second-order optical susceptibility", "method": {"name": "r²SCAN perturbation theory to third order, for the electrons at low frequency with the ions held", "program": "The DFT code, with our own scripts for the figures over directions", "known_error": "In our tests on CdTe, ZnGeP₂, GaAs and ZnO, whose gaps in r²SCAN are under 1.5 eV, the largest entries were 1.2, 1.2, 1.35 and 3.2 times those measured with infrared light (ZnO's by Zu et al., arXiv:2304.14532), and a smaller entry was far rougher."}, "notes": ["The response has local fields but no excitons, and keeps r²SCAN's own gap, which is about 1.2 eV on its k-mesh, though a mesh can miss the band edges.", "d is half of χ⁽²⁾, in Voigt's notation with x, y and z along a, b and c. Symmetry, and Kleinman's at low frequency, gives the entries that aren't listed, and all change sign in the inverted crystal.", "A powder's d is Kurtz and Perry's root mean square over orientations, which ignores phase matching. The largest d is a size, without its sign.", "A direction in square brackets is a lattice vector's.", "The values leave out spin–orbit coupling.", "The remaining notes are on the crystal's structure and ground state.", "The gap in r²SCAN is typically 20 to 30% too narrow, by our tests."], "values": {"powder_d_pm_per_V": 19.8, "largest_d_with_pump_and_harmonic_polarised_alike_pm_per_V": 27.1, "light_polarised_for_that_d": "along [111]", "d_pm_per_V": {"d14": 23.5}, "refractive_index": 4.294, "miller_ratio_pm_per_V": 0.004}, "structure": {"cell": {"a": 5.853}, "sites": [["Ti", "4a", 0, 0, 0], ["Co", "4c", 0.25, 0.25, 0.25], ["Sb", "4b", 0.5, 0.5, 0.5]], "relaxed_in": "r²SCAN", "starting_structure": "a calculated one from the Materials Project"}, "ground_state": {"method": "r²SCAN", "program": "dft", "energy_above_hull_meV_per_atom": 0, "magnetic_order": "none"}, "notes_on_the_results": {"notes": ["Miller's ratio is the powder's d over the cube of the mean linear susceptibility. The run bounds its own numerical error at 0.11 pm/V in an entry of d."]}, "run_times": {"this_property": ["r²SCAN DFPT Raman tensors and χ⁽²⁾ with their ground state (3 atoms, 6×6×6 k-mesh, 6×6×6 k-mesh for the density and further k-points of its own for the field's response): 9 s on 16 vCPUs (AMD EPYC)."]}}